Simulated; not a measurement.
{"series": "H in the O vacancy → the vacancy + H on a nearby anion, in a cell of charge +1, at the vacancy that O80 leaves in a stack of amorphous HfO₂ on amorphous SiO₂, and in stacks of the same bonding, by the share of Zr among Hf and Zr", "what_changes": "the share of Zr among Hf and Zr", "about": "These values are gathered from the members' own records, and the series may have further members that aren't given here. A pair of members is compared in the methods that have both. The methods disagree on it if two put it in opposite orders, each by more than any stated margin, and it's otherwise too close to tell if one is within that margin. Signs are counted likewise. A percentage is null where the mean size is within the margin. Agreement between methods doesn't show that they're right.", "quantities": [{"quantity": "the barrier from the start, in eV", "methods_and_checks": ["Plane-wave PAW DFT, with waves that fade out about a cutoff of 510 eV and end at 561, the one k-point (¼, ¼, ¼) and 0.01 eV of Gaussian smearing. A learned potential proposed each route, and r²SCAN and HSE06 each relaxed its ends and its elastic band, unless a member's note says otherwise. The other hybrids are single points on HSE06's path, and the other functionals on r²SCAN's. Each member has its own lowest route, so the partner atoms can differ, as well as what the series changes. A route has a start and an end. Each is this route's own local minimum, with the reactants or the products side by side, and their lowest form can lie well under it. Against 10 measured activation energies of H₂'s reaction with dangling bonds and of the H's loss, with zero-point terms, HSE06 was 0.35 eV off on average (16% of their size). That missed our marks, but beat predicting no change between like cases. The others' mean misses were: HISS 0.36 eV (17%), r²SCAN 0.39 eV (18%). At the Si and Ge of a channel, its barriers counted from H₂ in the gas were on average 0.33 eV too low (21%), and its energies to free an H atom 0.48 eV too high (18%). Some of the measured barriers count from H₂ dissolved in the oxide, which could move that first error by 0.1 eV (6%) either way. Those are all in Si, SiGe, SiC or SiO₂, and no other material's, passivant's or step's energy was checked."], "members": [{"member": "0%: a vacancy of O, with amorphous HfO₂", "HSE06": 3.09, "HISS": 3.34, "r²SCAN": 3.21}, {"member": "50%: a vacancy of O, with amorphous Hf₀.₅Zr₀.₅O₂", "note": "The two paths differ in whether Zr35–O120 changes, so some of the functionals' spread may come from that.", "HSE06": 3.01, "HISS": 3.24, "r²SCAN": 3.1}, {"member": "100%: a vacancy of O, with amorphous ZrO₂", "note": "In r²SCAN another route's end, with the products placed otherwise, lies 0.70 eV under this one's, so the barrier from there is that much higher. The two paths differ in whether Zr35–O120 changes, so some of the functionals' spread may come from that.", "HSE06": 2.8, "HISS": 3.04, "r²SCAN": 2.82}], "agreement": {"margin": 0.05, "all methods": {"on_each_member's_sign": {"agree": 3, "disagree": 0}, "on_each_pair's_order": {"agree": 3, "disagree": 0}}, "HISS against HSE06": {"on_each_member's_sign": {"agree": 3, "disagree": 0}, "on_each_pair's_order": {"agree": 3, "disagree": 0}, "mean_difference": 0.24, "mean_absolute_difference_as_percent_of_the_mean_size": 8.1, "mean_absolute_difference_in_changes_between_members_as_percent_of_their_mean_size": 6.9}, "r²SCAN against HSE06": {"on_each_member's_sign": {"agree": 3, "disagree": 0}, "on_each_pair's_order": {"agree": 3, "disagree": 0}, "mean_difference": 0.0767, "mean_absolute_difference_as_percent_of_the_mean_size": 2.6, "mean_absolute_difference_in_changes_between_members_as_percent_of_their_mean_size": 34.5}}}, {"quantity": "the reverse barrier, in eV", "methods_and_checks": ["Plane-wave PAW DFT, with waves that fade out about a cutoff of 510 eV and end at 561, the one k-point (¼, ¼, ¼) and 0.01 eV of Gaussian smearing. A learned potential proposed each route, and r²SCAN and HSE06 each relaxed its ends and its elastic band, unless a member's note says otherwise. The other hybrids are single points on HSE06's path, and the other functionals on r²SCAN's. Each member has its own lowest route, so the partner atoms can differ, as well as what the series changes. A route has a start and an end. Each is this route's own local minimum, with the reactants or the products side by side, and their lowest form can lie well under it. Against 10 measured activation energies of H₂'s reaction with dangling bonds and of the H's loss, with zero-point terms, HSE06 was 0.35 eV off on average (16% of their size). That missed our marks, but beat predicting no change between like cases. The others' mean misses were: HISS 0.36 eV (17%), r²SCAN 0.39 eV (18%). At the Si and Ge of a channel, its barriers counted from H₂ in the gas were on average 0.33 eV too low (21%), and its energies to free an H atom 0.48 eV too high (18%). Some of the measured barriers count from H₂ dissolved in the oxide, which could move that first error by 0.1 eV (6%) either way. Those are all in Si, SiGe, SiC or SiO₂, and no other material's, passivant's or step's energy was checked."], "members": [{"member": "0%: a vacancy of O, with amorphous HfO₂", "HSE06": 0.28, "HISS": 0.31, "r²SCAN": 0.3}, {"member": "50%: a vacancy of O, with amorphous Hf₀.₅Zr₀.₅O₂", "note": "The two paths differ in whether Zr35–O120 changes, so some of the functionals' spread may come from that.", "HSE06": 0.27, "HISS": 0.3, "r²SCAN": 0.29}, {"member": "100%: a vacancy of O, with amorphous ZrO₂", "note": "In r²SCAN another route's end, with the products placed otherwise, lies 0.70 eV under this one's, so the barrier from there is that much higher. The two paths differ in whether Zr35–O120 changes, so some of the functionals' spread may come from that.", "HSE06": 0.34, "HISS": 0.37, "r²SCAN": 0.37}], "agreement": {"margin": 0.05, "all methods": {"on_each_member's_sign": {"agree": 3, "disagree": 0}, "on_each_pair's_order": {"agree": 2, "disagree": 0, "too_close_to_tell": 1}}, "HISS against HSE06": {"on_each_member's_sign": {"agree": 3, "disagree": 0}, "on_each_pair's_order": {"agree": 2, "disagree": 0, "too_close_to_tell": 1}, "mean_difference": 0.03, "mean_absolute_difference_as_percent_of_the_mean_size": 10.1, "mean_absolute_difference_in_changes_between_members_as_percent_of_their_mean_size": null}, "r²SCAN against HSE06": {"on_each_member's_sign": {"agree": 3, "disagree": 0}, "on_each_pair's_order": {"agree": 2, "disagree": 0, "too_close_to_tell": 1}, "mean_difference": 0.0233, "mean_absolute_difference_as_percent_of_the_mean_size": 7.9, "mean_absolute_difference_in_changes_between_members_as_percent_of_their_mean_size": null}}}, {"quantity": "the reaction energy, in eV", "methods_and_checks": ["Plane-wave PAW DFT, with waves that fade out about a cutoff of 510 eV and end at 561, the one k-point (¼, ¼, ¼) and 0.01 eV of Gaussian smearing. A learned potential proposed each route, and r²SCAN and HSE06 each relaxed its ends and its elastic band, unless a member's note says otherwise. The other hybrids are single points on HSE06's path, and the other functionals on r²SCAN's. Each member has its own lowest route, so the partner atoms can differ, as well as what the series changes. A route has a start and an end. Each is this route's own local minimum, with the reactants or the products side by side, and their lowest form can lie well under it. Against 10 measured activation energies of H₂'s reaction with dangling bonds and of the H's loss, with zero-point terms, HSE06 was 0.35 eV off on average (16% of their size). That missed our marks, but beat predicting no change between like cases. The others' mean misses were: HISS 0.36 eV (17%), r²SCAN 0.39 eV (18%). At the Si and Ge of a channel, its barriers counted from H₂ in the gas were on average 0.33 eV too low (21%), and its energies to free an H atom 0.48 eV too high (18%). Some of the measured barriers count from H₂ dissolved in the oxide, which could move that first error by 0.1 eV (6%) either way. Those are all in Si, SiGe, SiC or SiO₂, and no other material's, passivant's or step's energy was checked."], "members": [{"member": "0%: a vacancy of O, with amorphous HfO₂", "HSE06": 2.81, "HISS": 3.03, "r²SCAN": 2.91}, {"member": "50%: a vacancy of O, with amorphous Hf₀.₅Zr₀.₅O₂", "note": "The two paths differ in whether Zr35–O120 changes, so some of the functionals' spread may come from that.", "HSE06": 2.74, "HISS": 2.94, "r²SCAN": 2.81}, {"member": "100%: a vacancy of O, with amorphous ZrO₂", "note": "In r²SCAN another route's end, with the products placed otherwise, lies 0.70 eV under this one's, so the barrier from there is that much higher. The two paths differ in whether Zr35–O120 changes, so some of the functionals' spread may come from that.", "HSE06": 2.46, "HISS": 2.67, "r²SCAN": 2.45}], "agreement": {"margin": 0.05, "all methods": {"on_each_member's_sign": {"agree": 3, "disagree": 0}, "on_each_pair's_order": {"agree": 3, "disagree": 0}}, "HISS against HSE06": {"on_each_member's_sign": {"agree": 3, "disagree": 0}, "on_each_pair's_order": {"agree": 3, "disagree": 0}, "mean_difference": 0.21, "mean_absolute_difference_as_percent_of_the_mean_size": 7.9, "mean_absolute_difference_in_changes_between_members_as_percent_of_their_mean_size": 5.7}, "r²SCAN against HSE06": {"on_each_member's_sign": {"agree": 3, "disagree": 0}, "on_each_pair's_order": {"agree": 3, "disagree": 0}, "mean_difference": 0.0533, "mean_absolute_difference_as_percent_of_the_mean_size": 2.2, "mean_absolute_difference_in_changes_between_members_as_percent_of_their_mean_size": 31.4}}}]}